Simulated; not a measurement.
{"formula": "Bi3SeS3", "space_group": "P2_1/m", "property": "phonon spectrum", "method": {"name": "harmonic phonons by finite displacements in r²SCAN+rVV10", "program": "Our DFT code for the forces and phonopy 4.13 for the interpolation, with our own scripts for the force constants and sums", "known_error": "In our tests of r²SCAN, 11 of 136 crystals with a measured structure had an imaginary mode, and in 7 crystals whose lowest mode was at 20i to 73i cm⁻¹, VASP's lay within 9 cm⁻¹ of it."}, "notes": ["The force constants are from frozen waves at 8 distinct wavevectors, on a superlattice that is at least 7 Å across.", "The electrons are smeared by 0.15 eV, which weakens any anomaly that comes from the Fermi surface.", "The zone's boundary is listed only where a wave doubles the cell.", "In a metal an imaginary mode can depend on the functional: in our test on a compound without moments, one of about 70i cm⁻¹ in r²SCAN was a real 75 in PBEsol.", "The k-points can move a metal's low modes far: in our tests a denser mesh raised one by half in one metal, and made a large imaginary one real in another.", "The dispersion's lines are in the reciprocal axes of the conventional cell, and run from Γ up to the wave that doubles the primitive cell. A point with * is interpolated, which is least sure for the lowest branches, and can make a real mode imaginary. On a superlattice under 10 Å across, a low mode with * can be off by half or more, as one was in our test of HfVGe.", "A negative frequency is an imaginary one.", "Wavevectors q are in the reciprocal axes of the conventional cell.", "The vibrations are calculated without spin–orbit coupling, which can shift them with such heavy atoms."], "caution": "Some of these results are doubtful; see the notes after them.", "structure": {"cell": {"a": 8.922, "b": 3.893, "c": 11.351, "beta": 89.04}, "sites": [["Bi", "2e", 0.114, 0.25, 0.1417], ["Bi", "2e", 0.6402, 0.25, 0.1425], ["Bi", "2e", 0.6557, 0.25, 0.6092], ["Se", "2e", 0.6222, 0.25, 0.8742], ["S", "2e", 0.1235, 0.25, 0.8714], ["S", "2e", 0.1296, 0.25, 0.3771], ["S", "2e", 0.5877, 0.25, 0.3742]], "relaxed_in": "r²SCAN+rVV10", "starting_structure": "a calculated one from the Alexandria database"}, "values": {"has_imaginary_modes": true, "most_imaginary_frequency_cm-1": -69, "most_imaginary_at": "q = (0, 1/2, 1/2)", "highest_frequency_cm-1": 287, "optical_frequencies_at_gamma_cm-1": [25, 27, 30, 35, 36, 37, 49, 50, 57, 60, 60, 64, 67, 81, 86, 91, 95, 101, 103, 103, 114, 120, 121, 133, 142, 145, 147, 149, 157, 174, 182, 193, 200, 230, 236, 241, 245, 251, 278], "frequencies_at_zone_boundary_cm-1": {"q = (0, 1/2, 1/2)": [-69, -69, -28, -28, 41, 41, 48, 48, 58, 58, 64, 64, 74, 74, 81, 81, 84, 84, 97, 97, 100, 100, 119, 119, 128, 128, 135, 135, 157, 157, 164, 164, 188, 188, 212, 212, 219, 219, 230, 230, 269, 269], "q = (0, 1/2, 0)": [-69, -69, -27, -27, 42, 42, 44, 44, 49, 49, 64, 64, 74, 74, 79, 79, 87, 87, 98, 98, 103, 103, 108, 108, 123, 123, 128, 128, 157, 157, 162, 162, 188, 188, 213, 213, 219, 219, 230, 230, 260, 260], "q = (1/2, 0, 1/2)": [12, 26, 27, 32, 37, 40, 40, 42, 49, 50, 51, 52, 62, 70, 70, 73, 76, 78, 79, 86, 86, 93, 98, 99, 100, 108, 109, 113, 123, 134, 136, 148, 177, 195, 195, 199, 233, 235, 242, 248, 264, 286], "q = (1/2, 0, 0)": [12, 25, 25, 26, 30, 39, 41, 41, 45, 50, 51, 60, 61, 63, 68, 69, 73, 74, 77, 79, 90, 93, 96, 99, 103, 105, 108, 112, 113, 123, 135, 143, 182, 186, 195, 199, 229, 234, 242, 245, 253, 277], "q = (0, 0, 1/2)": [14, 15, 17, 19, 34, 36, 36, 38, 39, 50, 55, 58, 58, 59, 61, 68, 87, 88, 93, 100, 103, 106, 110, 112, 124, 129, 135, 145, 147, 148, 157, 160, 173, 188, 193, 200, 233, 234, 241, 246, 261, 287], "q = (1/2, 1/2, 1/2)": [36, 36, 42, 42, 44, 44, 56, 56, 60, 60, 67, 67, 68, 68, 74, 74, 92, 92, 96, 96, 115, 115, 123, 123, 127, 127, 140, 140, 142, 142, 165, 165, 189, 189, 212, 212, 218, 218, 231, 231, 268, 268], "q = (1/2, 1/2, 0)": [38, 38, 42, 42, 44, 44, 49, 49, 57, 57, 60, 60, 66, 66, 82, 82, 92, 92, 101, 101, 103, 103, 117, 117, 126, 126, 135, 135, 142, 142, 160, 160, 189, 189, 212, 212, 219, 219, 231, 231, 260, 260]}, "dispersion_cm-1": {"(ζ, 0, 0)": {"ζ = 0": [0, 0, 0, 25, 27, 30, 35, 36, 37, 49, 50, 57, 60, 60, 64, 67, 81, 86, 91, 95, 101, 103, 103, 114, 120, 121, 133, 142, 145, 147, 149, 157, 174, 182, 193, 199, 230, 236, 241, 245, 251, 278], "ζ = 1/4*": [9, 15, 22, 27, 31, 34, 36, 38, 38, 50, 52, 54, 58, 61, 64, 67, 76, 84, 85, 91, 94, 100, 104, 106, 113, 115, 125, 127, 133, 134, 141, 145, 177, 184, 194, 199, 230, 235, 241, 245, 252, 277], "ζ = 1/2": [12, 25, 25, 26, 30, 39, 41, 41, 45, 50, 51, 60, 61, 63, 68, 69, 73, 74, 77, 79, 90, 93, 96, 99, 103, 105, 108, 112, 113, 123, 135, 143, 182, 186, 195, 199, 229, 234, 242, 245, 253, 277]}, "(0, ζ, 0)": {"ζ = 0": [0, 0, 0, 25, 27, 30, 35, 36, 37, 49, 50, 57, 60, 60, 64, 67, 81, 86, 91, 95, 101, 103, 103, 114, 120, 121, 133, 142, 145, 147, 149, 157, 174, 182, 193, 199, 230, 236, 241, 245, 251, 278], "ζ = 1/4*": [24, 28, 30, 32, 36, 44, 45, 53, 56, 56, 65, 66, 68, 71, 73, 81, 90, 99, 101, 103, 103, 110, 110, 116, 132, 135, 138, 140, 141, 150, 152, 154, 166, 178, 193, 194, 213, 220, 233, 238, 251, 269], "ζ = 1/2": [-69, -69, -27, -27, 42, 42, 44, 44, 49, 49, 64, 64, 74, 74, 79, 79, 87, 87, 98, 98, 103, 103, 108, 108, 123, 123, 128, 128, 157, 157, 162, 162, 188, 188, 213, 213, 219, 219, 230, 230, 260, 260]}, "(0, 0, ζ)": {"ζ = 0": [0, 0, 0, 25, 27, 30, 35, 36, 37, 49, 50, 57, 60, 60, 64, 67, 81, 86, 91, 95, 101, 103, 103, 114, 120, 121, 133, 142, 145, 147, 149, 157, 174, 182, 193, 199, 230, 236, 241, 245, 251, 278], "ζ = 1/4*": [8, 8, 22, 23, 27, 34, 34, 38, 38, 50, 52, 57, 59, 60, 62, 67, 81, 91, 94, 100, 103, 105, 109, 112, 117, 127, 131, 145, 147, 148, 152, 157, 172, 185, 193, 200, 231, 236, 241, 246, 255, 283], "ζ = 1/2": [14, 15, 17, 19, 34, 36, 36, 38, 39, 50, 55, 58, 58, 59, 61, 68, 87, 88, 93, 100, 103, 106, 110, 112, 124, 129, 135, 145, 147, 148, 157, 160, 173, 188, 193, 200, 233, 234, 241, 246, 261, 287]}}, "density_of_states": {"bin_width_cm-1": 20, "percent_of_modes": [1, 9, 15, 11, 10, 10, 10, 7, 4, 5, 5, 5, 3, 3, 0], "percent_imaginary": 1.2}, "mean_frequency_cm-1": null, "zero_point_energy_meV_per_atom": null, "vibrational_entropy_J_per_K_mol_atoms": null, "isochoric_heat_capacity_J_per_K_mol_atoms": null}, "ground_state": {"method": "r²SCAN+rVV10", "program": "our DFT code", "energy_above_hull_meV_per_atom": 123, "magnetic_order": "none"}, "notes_on_the_results": {"notes": ["The imaginary modes weren't calculated again with more k-points, although too few can make one where the bands are steep.", "There are imaginary modes at 2 of the 8 wavevectors that were calculated. The lowest calculated mode is 69i cm⁻¹ at q = (0, 1/2, 1/2). It has 40% of its kinetic energy on Bi, 35% on Se and 25% on S. S moves furthest. So the crystal, as calculated, would distort at 0 K, unless zero-point motion prevents it. Heat can make such a structure stable, which harmonic phonons can't show.", "The sums over the modes don't count as values, since they need every mode to be real. With every imaginary mode, which is 1.2% of all, taken as a real one of the same size, the sums over the zone give a mean frequency of 118 cm⁻¹, a zero-point energy of 21.9 meV per atom, and at 298 K an entropy of 44.4 and a heat capacity of 24.1 J/(K·mol of atoms).", "The remaining notes are on the crystal's structure and ground state.", "Started from a learned potential's guess instead, DFT relaxes the crystal into another form, with space group P2_1/m and 26.60 Å³ per atom, which is 33 meV per atom lower, and which the energy above the hull doesn't count.", "Spin–orbit coupling takes the ground state's density of states at the Fermi level from 0.27 to 0.33 per eV per atom."]}, "run_times": {"this_property": ["Our DFT code, r²SCAN+rVV10 single point, 120 runs: from 14 s (14 atoms, 128 k-points) to 2.0 min (28 atoms, 64 k-points) on 16 vCPUs, summing to 1.9 h.", "phonopy, phonon spectrum and thermal properties from given force constants (14 atoms): 2 s on 4 vCPUs (AMD EPYC).", "phonopy, phonon density of states from given force constants (14 atoms): 2 s on 4 vCPUs (AMD EPYC).", "phonopy, phonon dispersion from given force constants (14 atoms): 2 s on 4 vCPUs (AMD EPYC).", "Together these used 30 vCPU-hours."]}}